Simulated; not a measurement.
{"formula": "KIO4", "space_group": "I4_1/a", "property": "point defect", "of": {"defect": "Sr on K's site"}, "method": {"name": "HSE06 supercell at one k-point, with the atoms held where r²SCAN left them after a search in PBEsol, and corrected for its size", "program": "VASP 6.6.1, with our DFT code for the band gap and the permittivities, and pydefect 0.10.1 for the correction"}, "notes": ["Charges from +1 to −1 were calculated, in a supercell of 60 atoms whose images lie 11.0 Å apart. There, at one mean-value k-point, away from Γ, VASP relaxed ten defect structures with PBEsol, and then, with r²SCAN, the best at each charge that the defect held. A relaxation stops, often at its first step in the second functional, once it is predicted to gain under 4 meV more in the first or 8 meV in the second, and that gain is counted. One that runs out of steps may have up to 50 meV left. The size correction (after Kumagai and Oba) uses a static permittivity of 5.4 to 5.9 by axis.", "Only the nearest neighbours are listed, so longer bonds may be left out.", "The remaining notes are on the crystal's structure and ground state.", "The gap in r²SCAN is typically 20 to 30% too narrow, by our tests."], "caution": "Some of these results are doubtful; see the notes after them.", "values": {"host_band_gap_eV": 4.44, "stable_charges": [1, 0], "further_charges_may_be_stable": true, "transition_levels": [{"charges": "+1/0", "above_valence_band_eV": null, "below_conduction_band_eV": null}]}, "structure": {"origin_choice": 2, "cell": {"a": 5.746, "c": 12.481}, "sites": [["K", "4a", 0, 0.25, 0.125], ["I", "4b", 0, 0.25, 0.625], ["O", "16f", 0.1334, 0.0314, 0.7046]], "relaxed_in": "r²SCAN", "starting_structure": "a calculated one from the Materials Project"}, "ground_state": {"method": "r²SCAN", "program": "our DFT code", "energy_above_hull_meV_per_atom": 78, "magnetic_order": "none"}, "notes_on_the_results": {"notes": ["VASP then ran HSE06 on two of the defect's structures and on the perfect cell, with the atoms held. Those are the states that were stable in r²SCAN or might become so, and the hybrid hasn't tested any other charge. The valence-band top is the perfect cell's highest level, moved by r²SCAN's step from its k-point to the true top, and the gap of 4.4 eV is HSE06's by our DFT code. These values leave out spin–orbit coupling, which hardly changes the ground state's gap.", "As the Fermi level rises through the gap, the defect's charge goes from +1 to 0. (+1/0) isn't settled: at a charge of 0, the study in r²SCAN, with self-interaction taken out, traps its electron, and the hybrid binds it less than that study does, and by under 0.6 eV if at all, on a structure from that study. It isn't known whether the defect can turn negative.", "Counting from the valence-band top, the study from r²SCAN's energies, in the same gap, has (+1/0) at 3.10 eV. That study's energy at a charge of 0 isn't plain r²SCAN's, whose self-interaction tends to spread a carrier. The trapped electron's energy is taken from its orbital, as calculated in the same structure without that carrier. Not all of that study's levels are settled.", "At a charge of +1, it has 8 O at 2.63 to 2.67 Å, where K had 8 O at 2.78 to 2.84 Å.", "With self-interaction taken out, the study in r²SCAN traps an electron 1.33 eV from the conduction-band bottom, at a charge of 0. Methods can differ by half an eV or more on such a carrier, even on one structure.", "At a charge of −1 the extra electrons spread widely from each of the search's usual starting structures that settled in PBEsol, whose conduction band lies too low. So four distorted starting structures were relaxed again at a k-point where that band lies 0.42 eV higher. None gave a settled structure with those electrons localised in the gap. A DX centre isn't ruled out.", "These further numbers aren't settled. A state at a charge of 0 isn't counted, since a carrier is bound less than in r²SCAN with its self-interaction taken out. If it is counted, then by HSE06's own states, at +1 and 0, (+1/0) lies 0.33 eV below the conduction-band bottom.", "No starting structure put a second electron into the first one's distortion, so a state with two may lie lower than any here, which would deepen its level or add one.", "HSE06 often makes so wide a gap too narrow, by a few tenths of an eV or, in the widest, by over 2 eV, so levels may lie further from one edge or both than is given, and one just inside the true gap may be missed."], "on_the_method": {"known_error": "Twenty donors' levels were 0.13 eV from measured ones on average, but the eight deeper than 0.1 eV were 0.3 off and the worst 1.2."}}, "run_times": {"this_property": ["Our DFT code, r²SCAN single point (12 atoms, 4×4×4 k-mesh): 11 s on 4 vCPUs (Intel Xeon).", "Our DFT code, HSE06 single point with band energies (12 atoms, 32 k-points, bands at 1 k-point): 17 s on 16 vCPUs (AMD EPYC).", "Our DFT code, r²SCAN single point with band energies (12 atoms, 5×5×5 k-mesh, bands at 4 k-points): 13 s on 4 vCPUs (Intel Xeon).", "Our DFT code, r²SCAN DFPT Γ-point phonons, permittivity and Born charges with their ground state (12 atoms, 4×4×4 k-mesh, further k-points of its own for the field's response): 17 s on 16 vCPUs (AMD EPYC).", "pydefect, finite-size charge corrections, 14 runs: 1 to 3 s each on 4 vCPUs, summing to 31 s.", "Its runs, timed or not, include those on the perfect crystal, and the semilocal search for the defect's structures."]}}